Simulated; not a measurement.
{"step": "N2O* → N2* + O*", "covered_by": "acac*, 3 in the cell, or 1.9 a nm²", "abbreviations": {"acac": "acetylacetonate, C5H7O2"}, "face": "Rh(111)", "about": "Part of a network of reactions for the thermal atomic layer deposition of Rh on itself. The slab was cut from the crystal at rev-vdW-DF2's lattice (a = 3.811 Å), and is 6.6 Å thick, with its lowest 50% of atoms held. In rev-vdW-DF2's tests of this slab with Cl, CO and an adatom, a finer k-mesh than the energies' moved an energy of adsorption by up to 0.01 eV (0.6%), a wider cell (where the site was the same) by 0.04 eV (2.1%), and more held layers by 0.06 eV (3.0%), where the percentages are of those energies' mean size. The clean slab has no moment in rev-vdW-DF2, but r²SCAN+rVV10 has a magnetic state that is 3 meV an atom lower, which isn't used.", "method": "Plane-wave PAW DFT in our DFT code. rev-vdW-DF2 made the structures and vibrations, from starts that learned potentials proposed, and r²SCAN+rVV10, optB88-vdW and RPBE are single points on those structures. optB88-vdW is close kin to rev-vdW-DF2, so their agreement shows little. RPBE has no dispersion, so it binds large fragments too weakly, to the slab and to each other. A star marks what is adsorbed. Energies are electronic, with no zero-point energy unless they say so. PET-MAD ran with D3 dispersion. The slab is Rh100, with its lowest 50 atoms held, in a cell of 1.57 nm² by 25 Å, with a dipole correction. Its k-mesh is 2×2 shifted for structures and 3×3 for energies, which are extrapolated from a Gaussian smearing of 0.2 eV. Each energy had a search for lower electronic states. rev-vdW-DF2's also tested for a magnet, and the other methods have spin only where it found one. In a bond or a structure the slab's atoms are marked (s) and the layer's (l), and z is from the slab's highest atom under the layer alone. Atoms count as bonded within 1.22 times the sum of their covalent radii plus 0.1 Å, and hollows of different stacking aren't told apart. Wavenumbers are with the slab held still, so by the reduced mass the stretch of a bond to one of its atoms is too low, by up to about half where that atom is much the lighter. The layer is held still too, so the stretch of a heavy atom's bond to one of its light atoms can be several times too low. The layer's copies are spectators, and whatever the equation names is added to them. Every structure has that same count, which stay whole on the slab but are arranged anew, and its energy is taken against the layer alone, as its own search arranged it, which needn't be the lowest way. What is added can squeeze the spectators into the rest of a small cell, which can cost more than on a wide face at this coverage. Only a metal atom that is added, bare or in a complex, may bond to spectators, and not if one of its ligands is their like. Any other bond to one counts as another species, and so as another step. Whether such a layer would form, or last at a process's temperature, isn't tested here. Each reactant and product is at its lowest found, in a cell of its own with the whole layer. But N2O* was sought by landing the free molecule, so a lower form may lie behind a barrier. A path may pass through such a form, and the values still count from the given one.", "the_layer_alone_in_rev-vdW-DF2": {"copies_by_their_bonds": {"C to 1 Rh (×3); O to 1 Rh; O to 2 Rh": 3}}, "search": "The learned potential PET-MAD began 18 scans and 40 guesses with the bonds half made, tried tops in 112 further arrangements of the spectators, and refined the lowest. DFT tried 3 of its lowest paths, and a lower one may exist. Moves between sites, of the spectators too, are taken to be faster than the step.", "known_errors": ["Against 15 barriers of small molecules on Ru, Rh, Ir and NiAl, derived from measurements (three are those of functionals that match molecular beams, one of them RPBE), the mean absolute error was 0.41 eV (46% of the mean size) in rev-vdW-DF2, 0.50 (55%) in r²SCAN+rVV10, 0.35 (39%) in optB88-vdW and 0.16 (18%) in RPBE. On average rev-vdW-DF2 put the 7 from the gas 0.56 eV (77%) too low, the 5 splittings on the surface 0.29 eV (31%) too low and the 3 recombinations 0.28 eV (22%) too high. In rev-vdW-DF2, 29 differences between them of over 0.2 eV (0.87 on average) were 58% off, and 86% had the right sign. So rev-vdW-DF2 missed our pass mark (0.2 eV and 25%, with differences under 50% off and 85% right in sign). RPBE met it. Trends between faces are barely tested. No measured case had a halogen, a precursor or a large ligand, or was on Mo or a silicide.", "That check is of clean faces. Among spectators only two values were checked, water's binding among O on Ru and CO's barrier to burning among O on Rh (with 0.44 of a layer, against the measured 0.5), and the mean absolute error was 0.18 eV (20% of the mean size) in rev-vdW-DF2, 0.33 (37%) in r²SCAN+rVV10, 0.18 (21%) in optB88-vdW and 0.27 (30%) in RPBE. These are too few for a pass.", "A lower arrangement may exist. A fragment that is no step's reactant has seldom had such a start.", "Of 161 random states and tops on covered faces, a search twice as long from another seed found one lower by over 0.1 eV for 29 (18%), by 1.12 eV at most, and only a higher one for 25. It found one for 1 of the 2 that had none.", "In 14 random cases with no spin in the narrower cells, VASP's r²SCAN+rVV10 gave the saddles' heights over their two ends within 0.008 eV of this program's on average (1.0% of their mean size), and 0.04 eV at worst."], "outcome": "The top is a saddle that was converged on DFT's forces, with a negative curvature along its mode. DFT relaxations from its two sides gave the structures before and after it. Those could stop at 0.05 eV/Å, so either may be a shelf and no true minimum.", "top_above_the_reactants_eV": {"covered": {"rev-vdW-DF2": 0.09, "r²SCAN+rVV10": 0.12, "optB88-vdW": 0.08, "RPBE": 0.1, "range": "0.04 eV, of values near zero (0.04 eV without RPBE)"}, "clean": {"rev-vdW-DF2": 0.21, "r²SCAN+rVV10": 0.24, "optB88-vdW": 0.1, "RPBE": 0.17}}, "top_above_the_free_molecule_eV": {"covered": {"rev-vdW-DF2": -0.55, "r²SCAN+rVV10": -0.7, "optB88-vdW": -0.65, "RPBE": 0.52, "range": "1.22 eV, 202% of their mean size (0.15 eV without RPBE)", "signs": "differ, but only by RPBE's"}, "clean": {"rev-vdW-DF2": -0.39, "r²SCAN+rVV10": -0.55, "optB88-vdW": -0.47, "RPBE": 0.39}}, "top_above_the_products_eV": {"covered": {"rev-vdW-DF2": 2.58, "r²SCAN+rVV10": 2.78, "optB88-vdW": 2.61, "RPBE": 2.63, "range": "0.20 eV, 8% of their mean size (0.20 eV without RPBE)"}, "clean": {"rev-vdW-DF2": 2.73, "r²SCAN+rVV10": 2.94, "optB88-vdW": 2.75, "RPBE": 2.74}}, "reaction_energy_eV": {"covered": {"rev-vdW-DF2": -2.49, "r²SCAN+rVV10": -2.66, "optB88-vdW": -2.53, "RPBE": -2.53, "range": "0.17 eV, 7% of their mean size (0.17 eV without RPBE)", "signs": "agree"}, "clean": {"rev-vdW-DF2": -2.52, "r²SCAN+rVV10": -2.7, "optB88-vdW": -2.65, "RPBE": -2.58}}, "rise_of_the_top_from_the_clean_face_eV": {"rev-vdW-DF2": -0.15, "r²SCAN+rVV10": -0.15, "optB88-vdW": -0.18, "RPBE": 0.13, "range": "0.31 eV, 203% of their mean size (0.03 eV without RPBE)", "signs": "differ, but only by RPBE's"}, "entrance": "PET-MAD pressed the molecule through the layer onto the slab and lifted it off in several ways, and DFT relaxed only the highest point of the lowest one or two, with the height of its centre held and springs that keep its bonds from stretching far, which can raise it. A point whose layer then moved by over 0.8 Å is passed over, so the easiest way in may be lower. It lay 5.7 Å from the slab, and at -0.13 eV against the free molecule in rev-vdW-DF2. So no clear barrier over the gas was seen, but the potential may hide one further in.", "rates": {"about": "By transition-state theory, at kT/h over the highest in free energy of the top and the two sides, with no tunnelling, diffusion or count of equivalent paths. Where two fragments meet, a constant is per site, and is to be multiplied by both coverages. The adsorbate's atoms vibrate harmonically on a rigid slab, with imaginary modes and those under 50 cm⁻¹ raised to that, which understates the entropy of what is loosely bound. They leave out the layer's own vibrations and the entropy of its arrangements.", "°C": [200, 300, 400], "forward": {"rev-vdW-DF2_zero_point_change_to_the_top_eV": -0.04, "rev-vdW-DF2_prefactor_over_the_top_at_300_°C_per_s": "1.1e+13", "log10_rate_constant_per_s": {"rev-vdW-DF2": [12.4, 12.5, 12.7], "r²SCAN+rVV10": [12.1, 12.3, 12.5], "optB88-vdW": [12.6, 12.7, 12.8], "RPBE": [12.3, 12.5, 12.6], "range": [0.5, 0.4, 0.3], "range_without_RPBE": [0.5, 0.4, 0.3]}}, "backward": {"rev-vdW-DF2_zero_point_change_to_the_top_eV": -0.04, "rev-vdW-DF2_prefactor_over_the_top_at_300_°C_per_s": "4.6e+12", "log10_rate_constant_per_s": {"rev-vdW-DF2": [-14.4, -9.7, -6.3], "r²SCAN+rVV10": [-16.5, -11.4, -7.8], "optB88-vdW": [-14.7, -9.9, -6.5], "RPBE": [-15.0, -10.1, -6.7], "range": [2.1, 1.7, 1.5], "range_without_RPBE": [2.1, 1.7, 1.5]}}, "from_the_gas": {"about": "Of an ideal gas that is trapped at every collision, and then either leaves or takes this step, on 15 sites a nm². It assumes a free way to where the path begins, which may be a ready hole in the layer, so the real chance may be orders of magnitude lower.", "collisions_per_site_and_s_at_10_Pa": [12000.0, 11000.0, 10000.0], "log10_chance_per_collision_if_the_way_in_is_free": {"rev-vdW-DF2": [0.0, 0.0, 0.0], "r²SCAN+rVV10": [0.0, 0.0, 0.0], "optB88-vdW": [0.0, 0.0, 0.0], "RPBE": [-8.6, -7.6, -6.9], "range": [8.6, 7.6, 6.9], "range_without_RPBE": [0.0, 0.0, 0.0]}}}, "in_rev-vdW-DF2": {"apart": {"N2O*": "N to 1 Rh; O to 1 Rh", "N2*": "N to 1 Rh", "O*": "O to 3 Rh"}, "along_the_path": {"before": {"eV_against_the_top_on_the_structures_mesh": -0.1, "parting_N2–O3_Å": 1.34, "bonded": "N to 1 Rh; O to 1 Rh"}, "top": {"eV_against_the_top_on_the_structures_mesh": 0.0, "parting_N2–O3_Å": 1.57, "bonded": "N to 1 Rh; O to 1 Rh"}, "after": {"eV_against_the_top_on_the_structures_mesh": -2.13, "parting_N2–O3_Å": 3.83, "bonded": "N to 1 Rh; O to 3 Rh"}}, "at_the_top": {"bonds_to_the_slab_Å": {"N1–Rh(s)": [1.99], "O3–Rh(s)": [1.94]}, "own_bonds_Å": {"N1–N2": 1.18, "N2–O3": 1.57}, "bader_charge_e": -0.82, "bader_charges_e": {"N1": -0.3, "N2": 0.07, "O3": -0.59}, "work_function_eV": {"the_layer_alone": 4.37, "with_it": 4.64}, "wavenumbers_cm-1": "477i 91 132 172 349 353 455 604 1657", "to_the_nearest_spectators_Å": ["O3–H(l) 2.10", "N1–H(l) 2.33", "N1–H(l) 3.37"], "structure_Å": "N1 0.00 0.00 1.87; N2 -0.53 0.81 2.55; O3 -1.45 1.87 1.85; Rh(s) -0.03 -0.36 -0.08; Rh(s) -1.36 1.98 -0.09; H(l) -1.61 3.91 2.31; H(l) -1.63 -1.58 2.39; H(l) 3.11 1.19 2.38"}}, "notes": ["Some of the clean face's values are from a cell of another width.", "In RPBE the reactant lies above the free molecule at this structure, so barriers and rates from that state mean little there."], "run_times": ["a search for a fragment's layers with the learned potential PET-MAD (226 atoms): 5,466 s on 16 vCPUs (AMD EPYC).", "anneals by molecular dynamics, and relaxations with a learned potential, and not DFT (142 atoms): 129 s on one shared H100.", "relaxations with a learned potential, and not DFT (142 atoms): 2 s on one shared H100.", "rev-vdW-DF2 relaxation of a slab in our DFT code, 5 runs (142 atoms): 173 to 408 s each on 16 vCPUs (AMD EPYC, Intel Xeon).", "a run of our DFT code that needed more memory, 2 runs (142 to 145 atoms): 952 to 953 s each on 16 vCPUs (AMD EPYC).", "rev-vdW-DF2 single point on a slab in our DFT code, with a search for lower electronic states, 2 runs (142 to 145 atoms): 484 to 1,219 s each on 32 vCPUs (AMD EPYC, Intel Xeon).", "a search for a fragment's poses with the learned potential PET-MAD (103 atoms): 685 s on 16 vCPUs (AMD EPYC).", "a search for a step's saddles with the learned potential PET-MAD, 2 runs (103 to 145 atoms): 1,545 to 5,948 s each on 16 vCPUs (AMD EPYC, Intel Xeon).", "a search for a fragment's poses among spectators with the learned potential PET-MAD (145 atoms): 1,593 s on 16 vCPUs (Intel Xeon).", "rev-vdW-DF2 search for a saddle and its ends in our DFT code, with the learned potential PET-MAD choosing the steps (145 atoms): 2,050 s on 16 vCPUs (AMD EPYC).", "rev-vdW-DF2 single point on a slab in our DFT code, with a search for lower electronic states, 2 runs (142 atoms): 87 to 978 s each on 16 vCPUs (AMD EPYC).", "r²SCAN+rVV10 single point on a slab in our DFT code, with a search for lower electronic states, 2 runs (142 to 145 atoms): 385 to 516 s each on 16 vCPUs (AMD EPYC).", "optB88-vdW single point on a slab in our DFT code, with a search for lower electronic states, 2 runs (142 to 145 atoms): 152 to 153 s each on 16 vCPUs (AMD EPYC).", "RPBE single point on a slab in our DFT code, with a search for lower electronic states, 2 runs (142 to 145 atoms): 98 to 143 s each on 16 vCPUs (AMD EPYC).", "rev-vdW-DF2 force constants of an adsorbate by finite differences in our DFT code (145 atoms): 1,930 s on 16 vCPUs (Intel Xeon)."]}